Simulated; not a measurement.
{"formula": "C15H10Br2N2O2", "space_group": "P-1", "property": "spin–orbit splittings at the band edges", "method": {"name": "r²SCAN with spin–orbit coupling", "program": "dft", "known_error": "In our tests on 11 semiconductors with no atom heavier than tellurium, r²SCAN's split-off energies were typically 5% under the measured ones (in Carrier and Wei, arXiv:cond-mat/0403409), while its gaps are usually too narrow, and its spin splittings have had only one test against measurement (Sakano et al., arXiv:1205.3005)."}, "notes": ["The bands, and so the gap, were made self-consistent with spin–orbit coupling, with no atom moved.", "The crystal has an inversion, which with time reversal keeps every level twofold, so no band's spins are split.", "Coordinates of k are in the reciprocal axes of the conventional cell.", "The remaining notes are on the crystal's structure and ground state.", "In a crystal of molecules, the gap in r²SCAN+rVV10 was typically 35 to 45% narrower than by G₀W₀ in our tests."], "structure": {"cell": {"a": 6.919, "b": 9.922, "c": 10.601, "alpha": 83.06, "beta": 77.84, "gamma": 78.03}, "sites": [["C", "2i", 0.0509, 0.3393, 0.1589], ["C", "2i", 0.1609, 0.596, 0.7847], ["C", "2i", 0.1447, 0.1809, 0.0114], ["C", "2i", 0.1622, 0.1793, 0.7754], ["C", "2i", 0.1705, 0.1142, 0.1281], ["C", "2i", 0.195, 0.1136, 0.8962], ["C", "2i", 0.2158, 0.1005, 0.6714], ["C", "2i", 0.2092, 0.4209, 0.1644], ["C", "2i", 0.2537, 0.9725, 0.1426], ["C", "2i", 0.2808, 0.9696, 0.9046], ["C", "2i", 0.2826, 0.9006, 0.262], ["C", "2i", 0.3035, 0.9598, 0.6867], ["C", "2i", 0.3102, 0.8987, 0.0287], ["C", "2i", 0.365, 0.7626, 0.2616], ["C", "2i", 0.418, 0.697, 0.1457], ["H", "2i", 0.0943, 0.2878, 0.7664], ["H", "2i", 0.1725, 0.5838, 0.6823], ["H", "2i", 0.181, 0.519, 0.1065], ["H", "2i", 0.1966, 0.494, 0.835], ["H", "2i", 0.2017, 0.4412, 0.2646], ["H", "2i", 0.2656, 0.6603, 0.796], ["H", "2i", 0.2402, 0.9539, 0.3498], ["H", "2i", 0.3467, 0.8978, 0.6039], ["H", "2i", 0.3586, 0.3629, 0.1266], ["H", "2i", 0.4841, 0.5878, 0.1461], ["O", "2i", 0.0616, 0.3159, 0.0231], ["O", "2i", 0.1017, 0.2013, 0.2236], ["N", "2i", 0.3348, 0.8972, 0.7994], ["N", "2i", 0.3903, 0.7631, 0.0336], ["Br", "2i", 0.1679, 0.1754, 0.5058], ["Br", "2i", 0.4114, 0.6562, 0.4168]], "relaxed_in": "r²SCAN+rVV10", "starting_structure": "a measured one from the Crystallography Open Database"}, "values": {"r²SCAN_gap_without_the_coupling_eV": 2.12, "r²SCAN_gap_with_the_coupling_eV": 2.12, "valence_top_at": "near k = (0, 0.5, 0.25)", "conduction_bottom_at": "near k = (0.19, 0.06, −0.17)", "valence_spin_splitting_meV": 0, "valence_spin_splitting_coefficient_α_eV_Å": 0, "conduction_spin_splitting_meV": 0, "conduction_spin_splitting_coefficient_α_eV_Å": 0}, "ground_state": {"method": "r²SCAN+rVV10", "program": "dft", "energy_above_hull_meV_per_atom": 321, "magnetic_order": "none"}, "notes_on_the_results": {"notes": ["Without the coupling, neither edge is a threefold level that lies clear of the other bands, so no split-off energy is given."]}, "run_times": {"this_property": ["r²SCAN single point, 2 runs (62 atoms): 8 s (18 k-points) and 19 s (60 k-points) on 16 vCPUs (AMD EPYC).", "r²SCAN single point with band energies, 2 runs (62 atoms, 18 k-points): 33 s (bands at 81 k-points) and 33 s (bands at 47 k-points) on 16 vCPUs.", "r²SCAN+SOC single point with band energies (62 atoms, 18 k-points, with a search for the band edges over many further k-points): 42 s on 16 vCPUs (Intel Xeon).", "Together these used 36 vCPU-minutes."]}}